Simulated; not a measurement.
{"formula": "CaAsP", "space_group": "C2", "property": "infrared spectrum", "method": {"name": "r²SCAN, from the harmonic vibrations at Γ and the Born charges", "program": "dft", "known_error": "In our tests of r²SCAN on 200 measured infrared and Raman lines of 41 crystals, half of the frequencies were within 1.6% and nine in ten within 7%, soft ones worst, but no intensity was compared with a measurement."}, "notes": ["By symmetry, the optical modes are 7A + 8B, seen in both Raman and infrared spectra.", "Only a few kinds of bond are examined in naming a mode's motion, so it may also stretch others.", "The lines are at their harmonic, transverse frequencies. Stability away from Γ wasn't calculated. Intensities are areas, averaged over directions and for a mole of the formula as it's written. A relative one has the largest as 100. Brackets give the direction of the field that is absorbed. Only the main shares of the kinetic energy are given."], "structure": {"cell": {"a": 5.519, "b": 9.567, "c": 5.728, "beta": 114.66}, "sites": [["Ca", "2a", 0, 0, 0], ["Ca", "2b", 0, 0.265, 0.5], ["As", "4c", 0.0989, 0.5262, 0.2354], ["P", "4c", 0.0879, 0.7419, 0.7132]], "relaxed_in": "r²SCAN", "starting_structure": "a calculated one from the Alexandria database"}, "values": {"infrared_active_lines": 15, "strongest_line_cm-1": 251, "its_intensity_km_per_mol": 237, "total_intensity_km_per_mol": 637, "highest_polar_longitudinal_frequency_cm-1": 417, "lines": [{"frequency_cm-1": 114, "symmetry": "B (⊥ b)", "relative_intensity": 14, "raman_active": true, "kinetic_energy": "As 65%, P 19%, Ca 16%"}, {"frequency_cm-1": 119, "symmetry": "A (∥ b)", "relative_intensity": 10, "raman_active": true, "kinetic_energy": "As 67%, Ca 21%"}, {"frequency_cm-1": 121, "symmetry": "B (⊥ b)", "relative_intensity": 39, "raman_active": true, "kinetic_energy": "Ca 56%, As 37%"}, {"frequency_cm-1": 135, "symmetry": "B (⊥ b)", "relative_intensity": 11, "raman_active": true, "kinetic_energy": "P 43%, As 29%, Ca 28%"}, {"frequency_cm-1": 143, "symmetry": "A (∥ b)", "relative_intensity": 19, "raman_active": true, "kinetic_energy": "Ca 66%, As 34%"}, {"frequency_cm-1": 167, "symmetry": "B (⊥ b)", "relative_intensity": 1, "raman_active": true, "kinetic_energy": "Ca 77%, P 15%"}, {"frequency_cm-1": 192, "symmetry": "A (∥ b)", "relative_intensity": 31, "raman_active": true, "kinetic_energy": "Ca 77%"}, {"frequency_cm-1": 197, "symmetry": "B (⊥ b)", "relative_intensity": 11, "raman_active": true, "kinetic_energy": "P 45%, Ca 40%"}, {"frequency_cm-1": 213, "symmetry": "A (∥ b)", "relative_intensity": 11, "raman_active": true, "kinetic_energy": "P 82%"}, {"frequency_cm-1": 224, "symmetry": "B (⊥ b)", "relative_intensity": 16, "raman_active": true, "kinetic_energy": "Ca 67%, As 20%"}, {"frequency_cm-1": 247, "symmetry": "A (∥ b)", "relative_intensity": 0, "raman_active": true, "kinetic_energy": "As 98%"}, {"frequency_cm-1": 251, "symmetry": "B (⊥ b)", "relative_intensity": 100, "raman_active": true, "kinetic_energy": "Ca 55%, P 42%"}, {"frequency_cm-1": 308, "symmetry": "A (∥ b)", "relative_intensity": 3, "raman_active": true, "kinetic_energy": "P 75%, As 25%"}, {"frequency_cm-1": 336, "symmetry": "B (⊥ b)", "relative_intensity": 2, "raman_active": true, "kinetic_energy": "P 74%, As 21%"}, {"frequency_cm-1": 417, "symmetry": "A (∥ b)", "relative_intensity": 0, "raman_active": true, "kinetic_energy": "P 100%", "motion": "stretches P–P"}]}, "ground_state": {"method": "r²SCAN", "program": "dft", "energy_above_hull_meV_per_atom": 60, "magnetic_order": "none"}, "notes_on_the_results": {"notes": ["The Born charges, as means over directions and each element's atoms, are 2.34 for Ca, −0.98 for As and −1.36 for P. A line's dipole needn't follow from the mean Born charges, since their principal values run from 1.87 to 2.73 for Ca, from −1.54 to −0.52 for As and from −1.77 to −0.99 for P.", "The remaining notes are on the crystal's structure and ground state.", "At its size, the gap in r²SCAN is typically 20 to 40% too narrow, by our tests, and can be under half the real one."]}, "run_times": {"this_property": ["r²SCAN DFPT Γ-point phonons, permittivity and Born charges with their ground state (6 atoms, 180 k-points, further k-points of its own for the field's response): 42 s on 16 vCPUs (AMD EPYC)."]}}